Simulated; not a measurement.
{"formula": "La2ScPd9", "space_group": "P4/mmm", "property": "Bader charges", "method": {"name": "r²SCAN, with Bader's analysis of the density", "program": "our DFT code", "known_error": "In our tests on over 100 crystals, our DFT code's and VASP's mean charges of an element differed by 0.01 e in the median, and by about 0.3 e at most, in perchlorates, where our DFT code's match a calculation with all the electrons."}, "notes": ["Sites are numbered by element in the order of the structure's list, and are given only where an element's atoms differ by 0.05 e or more.", "A Bader charge is not an oxidation state: in a salt it's usually smaller, and in an alloy it also counts how the atoms share the space.", "Our own script averages the atoms' charges, and gives any maximum of the density on a bond between two like atoms of a non-metal or metalloid to those atoms.", "Electrons between the atoms, as in an electride, count as an atom's unless the density has a maximum there."], "structure": {"cell": {"a": 4.143, "c": 12.293}, "sites": [["La", "2g", 0, 0, 0.3253], ["Sc", "1a", 0, 0, 0], ["Pd", "1c", 0.5, 0.5, 0], ["Pd", "2e", 0, 0.5, 0.5], ["Pd", "2h", 0.5, 0.5, 0.3276], ["Pd", "4i", 0, 0.5, 0.1524]], "relaxed_in": "r²SCAN", "starting_structure": "a calculated one from the Alexandria database"}, "values": {"mean_charges_e": {"La": 1.46, "Sc": 1.67, "Pd": -0.51}, "charges_of_unlike_sites_e": {"Pd1": -0.47, "Pd2": -0.47, "Pd3": -0.5, "Pd4": -0.54}, "mean_basin_volumes_Å3": {"La": 18.0, "Sc": 10.1, "Pd": 18.3}}, "ground_state": {"method": "r²SCAN", "program": "our DFT code", "energy_above_hull_meV_per_atom": 9, "magnetic_order": "none"}, "run_times": {"this_property": ["Our DFT code, r²SCAN single point with Bader charges (12 atoms, 432 k-points): 39 s on 4 vCPUs (AMD EPYC)."]}}